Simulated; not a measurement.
{"formula": "Li2AmF6", "space_group": "P-31m", "property": "magnetic ground state among collinear orders", "method": {"name": "r²SCAN", "program": "dft", "known_error": "On compounds of Ce, Yb and the actinides in our tests, it told rightly whether a magnet has a net moment or is an antiferromagnet in 29 of 41, and gave moments to 30 of 43 that have no magnetic order."}, "notes": ["The moments are spins alone, and a site's is that within a sphere whose radius is about 0.4 of its atom's shortest bond.", "The values with spin–orbit coupling rest on a further run, with no atom moved and the spins started along c. All the others leave it out.", "Nearly all the compounds of Am from which the hull is built are copies of like elements' compounds, so a missing competing phase is likelier than usual.", "A partly filled 5f shell has several states in r²SCAN, and a calculation can end in one that is up to 0.1 eV per atom above the lowest, with another gap and another ranking of the magnetic orders. In our tests against measurement, r²SCAN bound trivalent americium too weakly, by about 0.8 eV for each Am atom, and tetravalent by 0.4. So it can make americium divalent where it really isn't.", "The moments on americium are the spins alone, without the orbital moment, which opposes the spin and is usually as large or larger. The real moments on americium, and their order, may be quite different, or they may vanish.", "r²SCAN puts the filled 5f levels of americium too high and the empty ones too low, so the real gap may be much wider than r²SCAN's, as it was by 1.5 to 2 eV in our tests of three dioxides.", "With spin–orbit coupling a gap in r²SCAN is usually too narrow, so it needn't be nearer the real one than the gap without."], "caution": "Some of these results are doubtful; see the notes after them.", "structure": {"cell": {"a": 4.955, "c": 5.002}, "sites": [["Li", "2c", "1/3", "2/3", 0], ["Am", "1b", 0, 0, 0.5], ["F", "6k", 0.339, 0, 0.2279]], "relaxed_in": "r²SCAN", "starting_structure": "a guess, made by putting other elements into another crystal's structure, with its cell estimated from like compounds, by learned potentials and a fit to DFT's volumes"}, "values": {"magnetic_order": "ferromagnetic", "kind_of_order_is_decided_in_this_method": true, "net_moment_μB_per_formula_unit": 5.0, "magnetisation_T": 0.55, "site_moments_μB": {"Am": 4.54}, "with_spin_orbit": {"sizes_of_spin_moments_μB": {"Am": 4.37}, "net_spin_moment_μB_per_formula_unit": 4.86}, "without_it_on_the_same_k_points": {"sizes_of_spin_moments_μB": {"Am": 4.54}, "net_spin_moment_μB_per_formula_unit": 5.0}, "list_of_orders": [{"order": "parallel spins", "energy_meV_per_magnetic_atom": 0}, {"order": "spins opposed in 2/3 of the Am–Am pairs at 4.95 Å and half at 5.00 Å", "energy_meV_per_magnetic_atom": 0.7}, {"order": "spins opposed in 2/3 of the Am–Am pairs at 4.95 Å and all at 5.00 Å", "energy_meV_per_magnetic_atom": 0.9}, {"order": "spins opposed in none of the Am–Am pairs at 4.95 Å and all at 5.00 Å", "energy_meV_per_magnetic_atom": 1.1}]}, "ground_state": {"method": "r²SCAN", "program": "dft", "energy_above_hull_meV_per_atom": 0}, "notes_on_the_results": {"notes": ["By their coarse meshes of k-points, the list's energies can be several meV off.", "This is the lowest state found from six collinear starts. The list's distances and energies, per Am, are from rougher runs with fewer k-points, on the structure relaxed from parallel spins. With the full k-points, and relaxed only where that promised a gain, the best other state of short period (spins opposed in 2/3 of the pairs at 4.95 Å and all at 5.00 Å) lies 0.7 meV per Am higher. An order that turns over less often, as with two layers up and two down, or unevenly, as with one spin in four, lies closer to parallel spins, at +0.6 meV per Am with the full k-points, but isn't counted as the best other state. The list leaves out further states, from +1.3 up.", "A run with spin–orbit coupling can settle in several states, so it was started both afresh and from the saved density of a run without the coupling. The start from the density gives the values with the coupling, since it ended 286 meV per Am atom below the fresh start, which had a gap of 0.30 eV. These starts can't rule out a still lower state. Each run that read the density was on the DFT code, and its time includes a repeat of the run that saved it."]}}